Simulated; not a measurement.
{"formula": "Pd3Au5", "space_group": "Cmmm", "property": "Mössbauer parameters", "of": {"nucleus": "197Au"}, "method": {"name": "r²SCAN", "program": "dft", "known_error": "Those of linear gold(I) were 11 to 38% too small, and those of square-planar gold(III) up to 1.9 mm/s off, most of all where the measured one is near zero."}, "notes": ["Spin–orbit coupling is left out, which can move the gradients at and beside Au. In our tests it moved some heavy elements' by next to nothing, and Bi's in Bi₂Se₃ by over half.", "Where the asymmetry is near 1, the signs and Vzz's axis say little."], "caution": "Some of these results are doubtful; see the notes after them.", "structure": {"cell": {"a": 7.935, "b": 8.164, "c": 4.072}, "sites": [["Pd", "2a", 0, 0, 0], ["Pd", "4j", 0, 0.2522, 0.5], ["Au", "2b", 0.5, 0, 0], ["Au", "4e", 0.25, 0.25, 0], ["Au", "4h", 0.2435, 0, 0.5]], "relaxed_in": "r²SCAN", "starting_structure": "a calculated one from the Alexandria database"}, "values": {"sites": {"Au1": {"isomer_shift_mm_per_s": null, "quadrupole_splitting_mm_per_s": 0.27, "Vzz_1e21_V_per_m2": 2.34, "asymmetry": 0.82, "Vzz_axis": "along a"}, "Au2": {"isomer_shift_mm_per_s": null, "quadrupole_splitting_mm_per_s": 0.24, "Vzz_1e21_V_per_m2": 2.22, "asymmetry": 0.41, "Vzz_axis": "at 35° to its shortest bond (to Au)"}, "Au3": {"isomer_shift_mm_per_s": null, "quadrupole_splitting_mm_per_s": 0.2, "Vzz_1e21_V_per_m2": 1.83, "asymmetry": 0.51, "Vzz_axis": "along c"}}}, "ground_state": {"method": "r²SCAN", "program": "dft", "energy_above_hull_meV_per_atom": 10, "magnetic_order": "none"}, "notes_on_the_results": {"notes": ["The parameters are for atoms at rest. Velocities are for the γ ray of 77.3 keV. The splitting has the sign of eQVzz, for the ground level's tabulated quadrupole moment Q of +547 mb (Stone, IAEA, INDC(NDS)-0833, 2021). A site's number counts its element's sites in the structure's order.", "At Au1 the isomer shift comes out as −0.44 mm/s.", "At Au1, a coarser mesh of k-points changes the quadrupole splitting by 0.04 mm/s.", "At Au2 the isomer shift comes out as −0.05 mm/s.", "At Au2, a coarser mesh of k-points changes the quadrupole splitting by 0.03 mm/s.", "At Au3 the isomer shift comes out as +0.01 mm/s.", "At Au3, a coarser mesh of k-points changes the quadrupole splitting by 0.02 mm/s.", "By Löwdin's projections in the DFT code, Au1's d orbitals hold 9.76 electrons, and dxy + dx²−y² − (dxz + dyz)/2 − dz² is +0.01, with z along the axis of Vzz; Au2's d orbitals hold 9.74 electrons, and dxy + dx²−y² − (dxz + dyz)/2 − dz² is +0.01, with z along the axis of Vzz; Au3's d orbitals hold 9.74 electrons, and dxy + dx²−y² − (dxz + dyz)/2 − dz² is +0.01, with z along the axis of Vzz. These counts move charge from anions to cations, so they compare only between sites with like neighbours, and to about 0.03 electron. A positive imbalance makes Vzz more positive, but uneven p orbitals, which aren't counted, often outweigh it.", "The isomer shift is against a source in Pt, from the density at the nucleus by a straight line that is fitted to the measured shifts of 12 sites. It misses those by nearly a fifth of their range, so the shift isn't given as a value."]}, "run_times": {"this_property": ["r²SCAN single point with electric field gradients (8 atoms, 3,072 k-points): 70 s on 4 vCPUs (Intel Xeon).", "r²SCAN single point with electric field gradients on a coarser k-mesh as a check (8 atoms, 1,440 k-points): 36 s on 4 vCPUs (Intel Xeon).", "r²SCAN single point (8 atoms, 700 k-points): 37 s on 4 vCPUs (AMD EPYC).", "Together these used 9.5 vCPU-minutes."]}}